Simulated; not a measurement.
{"formula": "Cs2PbO3", "space_group": "Cmcm", "property": "spin–orbit splittings at the band edges", "method": {"name": "r²SCAN with spin–orbit coupling", "program": "dft", "known_error": "In our tests on 11 semiconductors with no atom heavier than tellurium, r²SCAN's split-off energies were typically 5% under the measured ones (in Carrier and Wei, arXiv:cond-mat/0403409), while its gaps are usually too narrow, and its spin splittings have had only one test against measurement (Sakano et al., arXiv:1205.3005)."}, "notes": ["The bands, and so the gap, were made self-consistent with spin–orbit coupling, with no atom moved.", "The crystal has an inversion, which with time reversal keeps every level twofold, so no band's spins are split.", "Coordinates of k are in the reciprocal axes of the conventional cell.", "The remaining notes are on the crystal's structure and ground state.", "The gap in r²SCAN is typically 20 to 30% too narrow, by our tests."], "values": {"r²SCAN_gap_without_the_coupling_eV": 2.05, "r²SCAN_gap_with_the_coupling_eV": 2.06, "valence_top_at": "near k = (0.33, 0, 0)", "conduction_bottom_at": "Γ", "valence_spin_splitting_meV": 0, "valence_spin_splitting_coefficient_α_eV_Å": 0, "conduction_spin_splitting_meV": 0, "conduction_spin_splitting_coefficient_α_eV_Å": 0}, "structure": {"cell": {"a": 11.381, "b": 7.843, "c": 6.087}, "sites": [["Cs", "8g", 0.1627, 0.1459, 0.25], ["Pb", "4c", 0, 0.5889, 0.25], ["O", "4c", 0, 0.849, 0.25], ["O", "8e", 0.3757, 0, 0]], "relaxed_in": "r²SCAN", "starting_structure": "a calculated one from the Materials Project"}, "ground_state": {"method": "r²SCAN", "program": "dft", "energy_above_hull_meV_per_atom": 0, "magnetic_order": "none"}, "notes_on_the_results": {"notes": ["Without the coupling, neither edge is a threefold level that lies clear of the other bands, so no split-off energy is given."]}, "run_times": {"this_property": ["r²SCAN+SOC single point with band energies (12 atoms, 36 k-points, with a search for the band edges over many further k-points): 14 s on 16 vCPUs (AMD EPYC)."]}}